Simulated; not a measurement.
{"formula": "PdGaSn", "space_group": "Pnma", "property": "optical response and colour of a metal", "method": {"name": "r²SCAN", "program": "dft", "known_error": "In our tests on 21 metals, its reflectance near 633 nm missed the measured one by 4 percentage points in the median, but by 19 to 28 in copper, TiN and AuAl₂, and in an earlier test by 38 in VN."}, "notes": ["The spectrum is that of independent particles, without local fields or spin–orbit coupling. The free electrons' damping isn't calculated, but taken as 0.1 eV. The transitions between bands are smeared by 0.1 eV, and their lifetimes, which would smooth peaks and dips, are left out.", "A reflectance is a flat surface's at normal incidence, and the colour is that of its mirror reflection in daylight. They and ε are means over polarisations. The film is free-standing and has that mean ε, and the sunlight is AM1.5G. The sphere is far smaller than the wavelength, and a value for a range is a mean over photon energy.", "The lowest plasmon is taken as the first energy at which ε₁ rises through zero with an ε₂ under 2, or under 5 if that zero is sharp. The strongest peak of energy loss can lie far higher. Over 8 eV ε₁ often grazes zero, so the plasmon can be many eV wide, and another zero could have counted. Its energy hasn't been tested against measurement.", "The remaining notes are on the crystal's structure and ground state.", "r²SCAN puts grey tin, the reference for Sn, about 0.1 eV per atom too far below white tin, the metal (against the real difference in Mehl et al., arXiv:2010.07168). So a metal's formation energy can be about 0.1 eV too high for each Sn atom, as our fit to measured intermetallics also finds, with a wide scatter. That changes its energy above the hull only where elemental Sn is a competing phase."], "caution": "The crystal's structure or ground state is in some doubt; see the notes after the results.", "values": {"unscreened_plasma_energy_of_free_electrons_eV": 5.17, "least_unscreened_plasma_energy_over_polarisations_eV": 4.78, "polarisation_of_plasmon_and_onset": "along b", "lowest_plasmon_eV": 13.79, "interband_onset_eV": null, "reflectance_percent": {"450 nm": 62, "550 nm": 62, "633 nm": 64, "650 nm": 64}, "permittivity_at_633_nm": {"ε1": -8.1, "ε2": 27}, "interband_ε2": {"0.5 eV": 65, "0.75 eV": 41, "1 eV": 33, "1.25 eV": 31, "1.5 eV": 33, "2 eV": 26, "3 eV": 14, "5 eV": 6.7}, "plasmonic_quality_−ε1/ε2_at_633_nm": 0.3, "colour_CIELAB": {"L*": 83, "a*": 1, "b*": 0, "C*": 1}, "sunlight_absorbed_by_an_opaque_piece_percent": 35, "daylight_through_a_10_nm_film_percent": 18, "width_of_hyperbolic_range_eV": 0.0, "absorption_of_a_small_sphere_in_water_um2_per_um3": {"400 to 700 nm": 13, "700 to 1350 nm": 4.2}, "mean_interband_ε2_from_800_to_2500_nm": 38}, "structure": {"cell": {"a": 7.938, "b": 4.164, "c": 7.197}, "sites": [["Pd", "4c", 0.0934, 0.25, 0.0861], ["Ga", "4c", 0.0115, 0.25, 0.739], ["Sn", "4c", 0.221, 0.25, 0.4372]], "relaxed_in": "r²SCAN", "starting_structure": "a calculated one from the Open Quantum Materials Database"}, "ground_state": {"method": "r²SCAN", "program": "dft", "energy_above_hull_meV_per_atom": 108, "magnetic_order": "none"}, "notes_on_the_results": {"notes": ["The free electrons' plasma energy is 5.17 eV (5.1 along a, 5.6 along b and 4.8 along c). The plasmon is given for light polarised along b, where the crystal conducts best. With the transitions between bands, the lowest plasmon lies at 13.79 eV, where that polarisation's ε₁ rises through zero and ε₂, with the free electrons' part, is 0.80.", "For light polarised along b, the ε₂ of the transitions between bands is already over 1 at 0.3 eV, the lowest energy that is looked at, so no onset is given. A clear window, in which it stays under 1 just above the plasmon, is looked for only where the plasmon lies under 5 eV.", "At 633 nm, by axis, ε is −12 + 32i along a, −8.9 + 28i along b and −3.3 + 22i along c. Depending on the polarisation, it reflects 68% along a, 65% along b and 58% along c, a contrast of 10 points.", "The absorption of a small sphere of it in water has no strong, clear peak between 0.5 and 5 eV, but rises to 79 μm² per μm³ by 5 eV. The sphere's plasmon needs ε₁ near −3.5 and a small ε₂.", "From 0.90 eV to 1.67 eV, ε₁ is negative for one polarisation and positive for another, and that is the widest of several such stretches. But to count as hyperbolic it has to be larger in size than ε₂ in both, and no such range is 0.05 eV wide. Within that stretch it comes nearest at 1.32 eV, where ε is 1.8 + 36i along a, −8.4 + 31i along b and 3.7 + 33i along c.", "The remaining notes are on the crystal's structure and ground state.", "Another structure of this formula, one from OQMD in space group F-43m, lies 60 meV per atom below the crystal."]}, "run_times": {"this_property": ["r²SCAN single point with independent-particle optics (12 atoms, 270 k-points, 135-point k-mesh for the optics, 181 bands, k·p interpolation between the k-points): 5.1 min on 4 vCPUs (Intel Xeon)."]}}